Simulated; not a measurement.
{"title": "NH₃ replacing Br on (*Ge)₃GeBr, on Ge(111), with one Br on each top Ge atom", "sort": "exchange of an end group", "process": "chemical etching, by neutral molecules or atoms in a vacuum, with no ions, light or solvent", "equation": "(*Ge)₃GeBr + NH₃(g) → (*Ge)₃Ge(NH₂) + HBr(g)", "notation": "A star marks an atom that is bound to the rest of the solid, a dot a dangling bond, and (g) one molecule or atom in the gas.", "surface": "Ge(111), with one Br on each top Ge atom. It was made from the H-ended face, with Br in place of each H.", "molecules": ["NH₃, ammonia"], "series": [{"series": "A molecule breaks one of a surface atom's bonds (the proton's relay: none; the surface: Ge(111), with one Br on each top Ge atom; the site: 1; the bond: to Br; the atom's end groups: Br; the atom's bonds to the solid: 3)", "what_changes": "the etchant", "here": "NH₃"}, {"series": "A molecule breaks one of a surface atom's bonds (the etchant: NH₃; the proton's relay: none; the atom's end groups: Br; the atom's bonds to the solid: 3; the kind of bond: an end group's)", "what_changes": "the surface and its site", "here": "Ge(111), with one Br on each top Ge atom; site 1; (*Ge)₃GeBr; bond to Br"}, {"series": "A molecule breaks one of a surface atom's bonds (the etchant: NH₃; the proton's relay: none; the surface: Ge(111), with one X on each top Ge atom; the site: 1; the bond: to X; the atom's end groups: X; the atom's bonds to the solid: 3)", "what_changes": "the halogen X", "here": "Br"}], "method": {"slab": "The slab was cut from the bulk crystal, with 3 bilayers and an H-capped back. The lowest bilayer and its H are held. For this record DFT relaxed all but the 27 held atoms of the slab's 72 (Ge₅₄H₉Br₉), in a periodic cell of 12.00 by 12.00 Å at 120° (1.25 nm²) that is 27.5 Å high.", "dft": "Plane-wave PAW DFT, with a cutoff of 510 eV (around which the plane waves fade out), a 2×2 mesh of k-points shifted from Γ by 0.5 and 0.5 of a step, Gaussian smearing of 0.01 eV and a dipole correction. Each gas is one molecule in a box, at the same cutoff. Structures were converged on r²SCAN+rVV10's own forces, to 0.03 eV/Å unless a doubt says otherwise, by our optimiser, in which a learned potential only chooses the next point. Each energy is then a single point with a search for lower electronic states, magnetic ones included. The values in HSE06-D3(BJ), rev-vdW-DF2 and RPBE are such single points on r²SCAN+rVV10's structures, and not those methods' own minima or saddles. RPBE has no dispersion term, so can put a state that dispersion binds, as it does a large adsorbed molecule, far too high.", "search": "Paths were searched with the potential PET-MAD (PET-MAD-S 1.6, learned from r²SCAN without spin), with D3(BJ) added. From 1 choice of reacting atoms it relaxed 98 poses with the bonds half made, tried to climb from 5 of them to saddles, and drove the bonds from 26 other starts, and found 2 paths, repeats included. 3 of the lowest paths were then tried in DFT. The record gives one that runs downhill from the gas if there is one, and otherwise the lowest, preferring those without side reactions. Each saddle has a negative curvature in DFT, and was followed down on both sides. A lower path, or another reaction altogether, may exist. Any barrier between the gas and the path's start wasn't searched for in DFT. Beside those counts, a second search from 23 new starts, with another learned potential, offered DFT two further paths. The path that is given came from it. The lowest product was also sought by a second search, from new starts.", "clusters": "A value “on a cluster” is the slab's in HSE06-D3(BJ), plus the named method's less HSE06-D3(BJ)'s on H18BrGe7N, which is cut from each structure around the reacting atoms, with H on its 15 cut bonds. A gas is its own cluster. Those runs are the DFT code's, all-electron and scalar-relativistic, with the functionals in x2c-TZVPPall with added diffuse functions, and with no counterpoise correction. Whatever the cluster leaves out, such as most of a molecule's binding by dispersion, stays the hybrid's. As a test of the cut, the change from r²SCAN+rVV10 to HSE06-D3(BJ) in the barrier differs by 0.00 eV between cluster and slab, or 0% of that value.", "zero_point_terms": "They are harmonic, from the vibrations of 9 atoms at and around the reacting bonds, with all the others held.", "warnings": "The optimiser's points go through the program's interface for dynamics, which can warn of a trajectory's energy whenever the search jumps to an unrelated structure. A real change of electronic state at a given structure shows against its single point, and is then listed as a doubt."}, "known_errors": ["Where 17 saddles from the same search were set against experiments, mostly for small molecules on silicon and metals, r²SCAN+rVV10's energy from the gas was off by 0.38 eV on average (70% of their mean size), and too low in 16. Against seven measured activation energies of eliminations from silanes, halodisilanes and germanes in the gas, r²SCAN+rVV10 with zero-point terms was off by 0.18 eV on average (8%), and missed our mark on the changes between like reactions (0.28 eV off, or about 100% of their mean size). On those molecules ωB97M-V (7%) and CCSD(T) (5%) met our marks. The highest step of one atom's removal didn't predict the measured activation energies of eight whole etches of Si and SiO₂, and missed our mark. Three of those, all by halogens or their atoms, had a stage for which no path to a stable product was found, and the other five were off by 0.8 eV on average (about 80%).", "In a random 44 steps with a whole barrier, a harder search from another seed moved that by a mean 0.04 eV (3%), and lowered no highest saddle by over 0.05 eV, but in two it found only a barrier 0.3 or 0.5 eV (5 or 48%) higher. Of eight with a partial or stray path, it lowered one by 1.05 eV (75% of those barriers' mean). Of 11 with no barrier, it gave a saddle in one. ", "Energies are electronic ones, extrapolated to no smearing, with no zero-point, thermal or entropy terms and no spin–orbit coupling. They hold for this slab and coverage, and the slab's size wasn't varied for this case."], "doubts": ["Some of these results are doubtful; see the notes after them."], "reacting_bonds": {"mechanism_searched": "The reacting Ge atom gains NH₂, and the Br atom from which it parts gains H.", "site_and_mechanism": "directly", "bonds_to_form": ["Ge46–N73", "Br64–H74"], "bonds_to_break": ["N73–H74", "Ge46–Br64"]}, "outcome": "Three saddles were found on the path.", "values": [{"quantity": "barrier", "definition": "The energy of saddle 1 less that of the adsorbed complex. It's the path's largest rise from a minimum to a later saddle. The path itself starts 0.74 eV above the latter, and no barrier between those two was calculated. Each method takes its own largest such value, among the sound states that it calculated, so in ωB97M-V on a cluster it's from the adsorbed complex to saddle 2.", "eV": {"r²SCAN+rVV10": 0.98, "HSE06-D3(BJ)": 1.01, "rev-vdW-DF2": 0.94, "RPBE": 1.6, "ωB97M-V on a cluster": 1.07}, "agreement": "The slab's 3 methods with dispersion span 0.07 eV, or 7% of r²SCAN+rVV10's value.", "zero_point_term_to_add_eV": {"r²SCAN+rVV10": 0.1}}, {"quantity": "saddle's energy from the gas", "definition": "The energy of saddle 1 less that of the reactants apart. It's negative where the saddle lies below the gas's level. Each method takes its own largest such value, among the sound states that it calculated, so in rev-vdW-DF2 and ωB97M-V on a cluster it's from the reactants apart to saddle 2.", "eV": {"r²SCAN+rVV10": 0.82, "HSE06-D3(BJ)": 0.86, "rev-vdW-DF2": 0.8, "RPBE": 1.64, "ωB97M-V on a cluster": 0.93}, "agreement": "The slab's 3 methods with dispersion agree on the sign, and span 0.06 eV, or 7% of r²SCAN+rVV10's value. RPBE, without dispersion, has the same sign as r²SCAN+rVV10.", "zero_point_term_to_add_eV": {"r²SCAN+rVV10": 0.14}}, {"quantity": "reverse barrier", "definition": "The energy of saddle 1 less that of the path's end. It's the largest such rise on the way back from the path's end. Each method takes its own largest such value, among the sound states that it calculated, so in ωB97M-V on a cluster it's from the path's end to saddle 2.", "eV": {"r²SCAN+rVV10": 0.4, "HSE06-D3(BJ)": 0.36, "rev-vdW-DF2": 0.37, "RPBE": 0.98, "ωB97M-V on a cluster": 0.37}, "agreement": "The slab's 3 methods with dispersion span 0.04 eV, or 10% of r²SCAN+rVV10's value.", "zero_point_term_to_add_eV": {"r²SCAN+rVV10": 0.18}}, {"quantity": "largest rise", "definition": "Each method's own largest rise from one state to a later one, between the reactants and the products, among the states that it calculated. In r²SCAN+rVV10 it's from the adsorbed complex to saddle 1.", "eV": {"r²SCAN+rVV10": 0.98, "HSE06-D3(BJ)": 1.04, "rev-vdW-DF2": 0.94, "RPBE": 1.64, "ωB97M-V on a cluster": 1.07}, "agreement": "The slab's 3 methods with dispersion span 0.10 eV, or 10% of r²SCAN+rVV10's value.", "zero_point_term_to_add_eV": {"r²SCAN+rVV10": 0.1}}, {"quantity": "adsorption energy", "definition": "The energy of the adsorbed complex less that of the reactants apart. It's negative where the gas binds, before it reacts. Only places near the reacting sites were searched.", "eV": {"r²SCAN+rVV10": -0.16, "HSE06-D3(BJ)": -0.15, "rev-vdW-DF2": -0.14, "RPBE": 0.04, "ωB97M-V on a cluster": -0.14}, "agreement": "The slab's 3 methods with dispersion agree on the sign, and span 0.02 eV, or 12% of r²SCAN+rVV10's value. RPBE, without dispersion, has the opposite sign to r²SCAN+rVV10.", "zero_point_term_to_add_eV": {"r²SCAN+rVV10": 0.04}}, {"quantity": "reaction energy", "definition": "The energy of the products apart less that of the reactants apart. It's negative where the step releases energy. The surface after was relaxed from this path's end, and may not be in its lowest form.", "eV": {"r²SCAN+rVV10": 0.78, "HSE06-D3(BJ)": 0.88, "rev-vdW-DF2": 0.76, "RPBE": 0.66, "ωB97M-V on a cluster": 0.82}, "agreement": "The slab's 3 methods with dispersion agree on the sign, and span 0.12 eV, or 15% of r²SCAN+rVV10's value. RPBE, without dispersion, has the same sign as r²SCAN+rVV10.", "zero_point_term_to_add_eV": {"r²SCAN+rVV10": -0.1}}, {"quantity": "reaction energy before anything leaves", "definition": "The energy of the path's end less that of the reactants apart.", "eV": {"r²SCAN+rVV10": 0.42, "HSE06-D3(BJ)": 0.5, "rev-vdW-DF2": 0.43, "RPBE": 0.65, "ωB97M-V on a cluster": 0.55}, "agreement": "The slab's 3 methods with dispersion agree on the sign, and span 0.08 eV, or 19% of r²SCAN+rVV10's value. RPBE, without dispersion, has the same sign as r²SCAN+rVV10.", "zero_point_term_to_add_eV": {"r²SCAN+rVV10": -0.04}}, {"quantity": "desorption energy of what leaves", "definition": "The energy of the products apart less that of the path's end. It includes the surface's relaxation afterwards, and no barrier to it was searched for.", "eV": {"r²SCAN+rVV10": 0.35, "HSE06-D3(BJ)": 0.38, "rev-vdW-DF2": 0.33, "RPBE": 0.01, "ωB97M-V on a cluster": 0.27}, "agreement": "The slab's 3 methods with dispersion agree on the sign, and span 0.05 eV, or 14% of r²SCAN+rVV10's value.", "zero_point_term_to_add_eV": {"r²SCAN+rVV10": -0.06}}], "rate_constants": {"about": "log₁₀ of rates in s⁻¹ over one saddle at one site, by harmonic transition-state theory. Each takes its method's energies, and r²SCAN+rVV10's quantum vibrations of the atoms that the zero-point terms cover, with those under 50 cm⁻¹ raised to that. The spread is that of the methods with dispersion. It isn't the whole error, since tunnelling, other paths, anharmonic motion and the other atoms' entropy are left out. None is given where a barrier is too low for the theory, or from a molecule that the method binds by under 3kT. They haven't been checked against measurements, and aren't rates of growth or etching.", "tables": [{"of": "From the gas over saddle 1. It's for a free site and an ideal gas at 1 Torr, and holds while adsorbed molecules mostly desorb again. None is given where they would mostly fill the site.", "rates": [{"celsius": 25, "log10_per_second": {"r²SCAN+rVV10": -14.3, "HSE06-D3(BJ)": -15.0, "rev-vdW-DF2": -14.0, "RPBE": -28.2, "ωB97M-V on a cluster": -15.9}, "spread_in_decades": 1.9}, {"celsius": 250, "log10_per_second": {"r²SCAN+rVV10": -7.7, "HSE06-D3(BJ)": -8.0, "rev-vdW-DF2": -7.4, "RPBE": -15.6, "ωB97M-V on a cluster": -8.5}, "spread_in_decades": 1.1}, {"celsius": 600, "log10_per_second": {"r²SCAN+rVV10": -4.0, "HSE06-D3(BJ)": -4.2, "rev-vdW-DF2": -3.9, "RPBE": -8.7, "ωB97M-V on a cluster": -4.5}, "spread_in_decades": 0.6}]}, {"of": "From the adsorbed complex over saddle 1. The molecule can desorb instead, so this doesn't rank gases by how readily they react.", "rates": [{"celsius": 25, "log10_per_second": {"r²SCAN+rVV10": -7.8, "HSE06-D3(BJ)": -8.3, "rev-vdW-DF2": -7.1, "RPBE": null, "ωB97M-V on a cluster": -9.1}, "spread_in_decades": 2.0}]}, {"of": "Backwards from the path's end over saddle 1. The molecule can desorb instead, so this doesn't rank gases by how readily they react.", "rates": [{"celsius": 25, "log10_per_second": {"r²SCAN+rVV10": 2.0, "HSE06-D3(BJ)": 2.6, "rev-vdW-DF2": 2.5, "RPBE": null, "ωB97M-V on a cluster": 2.6}, "spread_in_decades": 0.6}, {"celsius": 250, "log10_per_second": {"r²SCAN+rVV10": 6.0, "HSE06-D3(BJ)": 6.4, "rev-vdW-DF2": 6.3, "RPBE": null, "ωB97M-V on a cluster": 6.4}, "spread_in_decades": 0.4}, {"celsius": 600, "log10_per_second": {"r²SCAN+rVV10": 8.1, "HSE06-D3(BJ)": 8.3, "rev-vdW-DF2": 8.2, "RPBE": null, "ωB97M-V on a cluster": null}}]}]}, "notes": ["Where two minima follow each other on the path, the saddle between them wasn't located. They can differ in conformation or in bonding.", "A separate search over sites and conformers found no product of this equation alone that lies more than 0.05 eV below this path's."], "states": {"about": "All of these are r²SCAN+rVV10's, unless a key names another method. An atom's number is its place in the cell, and a bonded neighbour is any atom within about 1.3 times the sum of the covalent radii, which at a saddle can be a mere contact. Energies count from the surface before the step, with any arriving gas far away. An imaginary wavenumber is from DFT's curvature along a direction that the optimiser's model gave, so its size is a lower limit. Stiff vibrations are the harmonic ones above 1300 cm⁻¹, of the atoms around the reacting bonds alone. Bader's charges are left out where their basins were doubtful, and on a slab with covalent bonds between like atoms, where their signs can mislead. Löwdin's are on another scale, and are too positive by the electrons that their orbitals miss, as their mean shows. A slab's gap and edges are those of the whole thin slab at its k-points, surface states and underside included, so they aren't the material's own. Those points omit Γ, so they can overstate even the slab's gap, and serve only to compare states. Where a molecule has no bound empty level, its LUMO is a state of its box. The dipole is the whole cell's, and is positive where its positive end is on top.", "in_order": [{"state": "the surface before the step", "is": "a minimum", "lengths_Å": {"Ge46–Br64": 2.31}, "bonded_neighbours_Å": {"Ge46": "Br64 2.31, Ge39 2.44, Ge40 2.44, Ge37 2.44", "Br64": "Ge46 2.31"}, "loewdin_charges_e": {"Ge46": 0.26, "Br64": -0.14, "mean of all atoms": 0.03}, "gap_eV": {"r²SCAN+rVV10": 1.31, "HSE06-D3(BJ)": 1.69}, "band_edges_from_the_vacuum_eV": {"r²SCAN+rVV10": {"highest_filled": -5.82, "lowest_empty": -4.51}, "HSE06-D3(BJ)": {"highest_filled": -6.05, "lowest_empty": -4.36}}, "dipole_e_Å": -0.87}, {"state": "the arriving gas", "is": "a molecule of NH₃", "lengths_Å": {"N73–H74": 1.01}, "stiff_vibrations_per_cm": [1669, 1671, 3472, 3592, 3593], "bonded_neighbours_Å": {"N73": "H75 1.01, H74 1.01, H76 1.01", "H74": "N73 1.01"}, "loewdin_charges_e": {"N73": -0.82, "H74": 0.33, "mean of all atoms": 0.04}, "homo_lumo_gap_eV": {"r²SCAN+rVV10": 6.23, "HSE06-D3(BJ)": 6.76}}, {"state": "the adsorbed complex", "is": "a minimum off the path, the lowest that was found with the gas whole, which may lie at another site", "energy_eV": -0.16, "lengths_Å": {"N73–H74": 1.01, "N73–Br67": 3.16, "H76–Br64": 3.11}, "stiff_vibrations_per_cm": [1658, 1660, 3467, 3583, 3593], "bonded_neighbours_Å": {"Br64": "Ge46 2.32", "Br67": "Ge49 2.30", "N73": "H75 1.01, H76 1.01, H74 1.01", "H74": "N73 1.01", "H76": "N73 1.01"}, "loewdin_charges_e": {"Br64": -0.15, "Br67": -0.1, "N73": -0.81, "H74": 0.32, "H76": 0.32, "mean of all atoms": 0.03}, "gap_eV": {"r²SCAN+rVV10": 1.31, "HSE06-D3(BJ)": 1.69}, "dipole_e_Å": -0.79}, {"state": "the path's start", "is": "a minimum", "energy_eV": 0.58, "lengths_Å": {"Ge46–N73": 2.18, "Br64–H74": 2.69, "N73–H74": 1.02, "Ge46–Br64": 2.41}}, {"state": "saddle 1", "is": "a saddle", "energy_eV": 0.82, "lengths_Å": {"Ge46–N73": 2.01, "Br64–H74": 2.6, "N73–H74": 1.02, "Ge46–Br64": 2.94}, "angles_deg": {"H74–N73–Ge46": 107, "Br64–Ge46–N73": 67, "N73–H74–Br64": 93, "Ge46–Br64–H74": 53}, "imaginary_wavenumber_per_cm": 71, "stiff_vibrations_per_cm": [1337, 1528, 1588, 3345, 3455, 3482], "bonded_neighbours_Å": {"Ge46": "N73 2.01, Ge37 2.44, Ge40 2.45, Ge39 2.45, Br64 2.94", "Br64": "Ge37 2.89, Ge46 2.94", "N73": "H76 1.02, H74 1.02, H75 1.02, Ge46 2.01", "H74": "N73 1.02"}, "loewdin_charges_e": {"Ge46": 0.39, "Br64": -0.44, "N73": -0.59, "H74": 0.36, "mean of all atoms": 0.03}, "gap_eV": {"r²SCAN+rVV10": 1.34, "HSE06-D3(BJ)": 1.71}, "dipole_e_Å": -0.75, "other_bonds_since_the_reactants": "Ge37–Br64 formed"}, {"state": "intermediate 1", "is": "a minimum", "energy_eV": 0.51, "lengths_Å": {"Ge46–N73": 2.0, "Br64–H74": 2.66, "N73–H74": 1.02, "Ge46–Br64": 3.62}, "other_bonds_since_the_reactants": "Ge37–Br64 formed, and Ge28–Ge37 parted"}, {"state": "intermediate 2", "is": "a minimum", "energy_eV": 0.53, "lengths_Å": {"Ge46–N73": 1.98, "Br64–H74": 2.13, "N73–H74": 1.03, "Ge46–Br64": 3.65}, "other_bonds_since_the_reactants": "Ge37–Br64 formed, and Ge28–Ge37 parted"}, {"state": "saddle 2", "is": "a saddle", "energy_eV": 0.81, "lengths_Å": {"Ge46–N73": 1.94, "Br64–H74": 1.88, "N73–H74": 1.1, "Ge46–Br64": 3.86}, "angles_deg": {"H74–N73–Ge46": 108, "Br64–Ge46–N73": 49, "N73–H74–Br64": 170, "Ge46–Br64–H74": 33}, "imaginary_wavenumber_per_cm": 42, "stiff_vibrations_per_cm": [1362, 1502, 1563, 2168, 3318, 3376], "bonded_neighbours_Å": {"Ge46": "N73 1.94, Ge39 2.43, Ge40 2.43, Ge37 2.44", "Br64": "H74 1.88", "N73": "H76 1.02, H75 1.02, H74 1.10, Ge46 1.94", "H74": "N73 1.10, Br64 1.88"}, "loewdin_charges_e": {"Ge46": 0.38, "Br64": -0.56, "N73": -0.61, "H74": 0.29, "mean of all atoms": 0.03}, "gap_eV": {"r²SCAN+rVV10": 1.0, "HSE06-D3(BJ)": 1.57}, "dipole_e_Å": -1.12}, {"state": "intermediate 3", "is": "a minimum", "energy_eV": 0.43, "lengths_Å": {"Ge46–N73": 1.96, "Br64–H74": 1.88, "N73–H74": 1.15, "Ge46–Br64": 4.65}}, {"state": "intermediate 4", "is": "a minimum", "energy_eV": 0.41, "lengths_Å": {"Ge46–N73": 1.96, "Br64–H74": 1.91, "N73–H74": 1.13, "Ge46–Br64": 4.68}}, {"state": "saddle 3", "is": "a saddle", "energy_eV": 0.44, "lengths_Å": {"Ge46–N73": 1.91, "Br64–H74": 1.63, "N73–H74": 1.38, "Ge46–Br64": 4.67}, "angles_deg": {"H74–N73–Ge46": 135, "Br64–Ge46–N73": 21, "N73–H74–Br64": 161, "Ge46–Br64–H74": 5}, "imaginary_wavenumber_per_cm": 256, "stiff_vibrations_per_cm": [1547, 3374, 3450], "bonded_neighbours_Å": {"Ge46": "N73 1.91, Ge39 2.44, Ge40 2.45, Ge37 2.45", "Br64": "H74 1.63", "N73": "H75 1.02, H76 1.02, Ge46 1.91", "H74": "Br64 1.63"}, "loewdin_charges_e": {"Ge46": 0.4, "Br64": -0.4, "N73": -0.67, "H74": 0.22, "mean of all atoms": 0.03}, "gap_eV": {"r²SCAN+rVV10": 1.33, "HSE06-D3(BJ)": 1.71}, "dipole_e_Å": -1.37}, {"state": "the path's end", "is": "a minimum", "energy_eV": 0.42, "lengths_Å": {"Ge46–N73": 1.87, "Br64–H74": 1.48, "N73–H74": 1.75, "Ge46–Br64": 4.9}, "stiff_vibrations_per_cm": [1551, 1882, 3404, 3491], "bonded_neighbours_Å": {"Ge46": "N73 1.87, Ge39 2.44, Ge37 2.44, Ge40 2.45", "Br64": "H74 1.48", "N73": "H75 1.02, H76 1.02, Ge46 1.87", "H74": "Br64 1.48"}, "loewdin_charges_e": {"Ge46": 0.43, "Br64": -0.25, "N73": -0.73, "H74": 0.19, "mean of all atoms": 0.03}, "gap_eV": {"r²SCAN+rVV10": 1.33, "HSE06-D3(BJ)": 1.71}, "dipole_e_Å": -1.15}, {"state": "the surface after the step", "is": "a minimum", "lengths_Å": {"Ge46–N73": 1.83}, "stiff_vibrations_per_cm": [1556, 3460, 3560], "bonded_neighbours_Å": {"Ge46": "N73 1.83, Ge39 2.44, Ge37 2.44, Ge40 2.45", "N73": "H75 1.02, H76 1.02, Ge46 1.83"}, "loewdin_charges_e": {"Ge46": 0.46, "N73": -0.78, "mean of all atoms": 0.03}, "gap_eV": {"r²SCAN+rVV10": 1.32, "HSE06-D3(BJ)": 1.7}, "band_edges_from_the_vacuum_eV": {"r²SCAN+rVV10": {"highest_filled": -5.7, "lowest_empty": -4.38}, "HSE06-D3(BJ)": {"highest_filled": -5.93, "lowest_empty": -4.24}}, "dipole_e_Å": -0.79}, {"state": "the leaving gas", "is": "a molecule of HBr", "lengths_Å": {"Br64–H74": 1.42}, "stiff_vibrations_per_cm": [2637], "bonded_neighbours_Å": {"Br64": "H74 1.42", "H74": "Br64 1.42"}, "loewdin_charges_e": {"Br64": -0.14, "H74": 0.22, "mean of all atoms": 0.04}, "homo_lumo_gap_eV": {"r²SCAN+rVV10": 6.8, "HSE06-D3(BJ)": 7.31}}]}, "structures": {"about": "Positions in Å of the reacting groups and the atoms that hold them, with the vacuum along +z. The minima and saddles are r²SCAN+rVV10's. The slab is periodic in its plane, so two bonded atoms may be printed a cell apart.", "the path's start": "Ge37 2.14 8.00 14.12; Ge39 4.03 4.61 14.11; Ge40 6.02 8.06 14.11; Ge46 4.14 6.85 15.16; Br64 3.01 7.50 17.18; N73 5.42 6.11 16.76; H74 5.64 6.93 17.32; H75 6.29 5.61 16.61; H76 4.82 5.51 17.32", "saddle 1": "Ge37 2.06 8.05 14.44; Ge39 4.03 4.60 14.02; Ge40 6.03 8.06 14.02; Ge46 4.12 6.86 14.96; Br64 2.55 7.76 17.28; N73 4.97 6.37 16.73; H74 5.10 7.24 17.24; H75 5.85 5.86 16.69; H76 4.28 5.82 17.24", "saddle 2": "Ge37 2.05 8.05 14.44; Ge39 4.03 4.57 13.98; Ge40 6.06 8.08 13.98; Ge46 4.14 6.84 14.82; Br64 2.31 7.91 18.04; N73 4.59 6.58 16.68; H74 3.80 7.05 17.29; H75 5.49 7.00 16.92; H76 4.64 5.59 16.93", "saddle 3": "Ge37 2.00 8.06 14.08; Ge39 3.99 4.62 14.08; Ge40 5.98 8.06 14.02; Ge46 4.00 6.92 14.89; Br64 2.89 6.27 19.38; N73 4.15 7.01 16.80; H74 3.39 6.56 17.86; H75 4.22 7.99 17.06; H76 5.05 6.59 17.06", "the path's end": "Ge37 2.01 8.06 14.08; Ge39 3.99 4.63 14.08; Ge40 5.98 8.06 14.03; Ge46 4.00 6.92 14.92; Br64 2.75 6.24 19.61; N73 4.05 6.94 16.79; H74 3.13 6.44 18.19; H75 4.14 7.90 17.11; H76 4.90 6.46 17.10"}, "notes_on_the_results": {"doubts": ["The path's start lies 0.74 eV above the adsorbed complex. No path up to it was converged, so a higher saddle may lie there.", "By intermediate 1, Ge28–Ge37 parted too. The equation doesn't show that, and the energies include it."]}, "run_times": ["r²SCAN+rVV10 relaxation, with the learned potential PET-MAD choosing the steps, 9 runs (72 to 76 atoms): 64 to 216 s each on 16 vCPUs (AMD EPYC, Intel Xeon).", "r²SCAN+rVV10 single point, with a search for lower electronic states, 18 runs (72 to 76 atoms): 94 to 789 s each on 16 vCPUs (AMD EPYC, Intel Xeon).", "search for the step's paths with the learned potential PET-MAD and D3(BJ) (76 atoms): 5,396 s on 16 vCPUs (AMD EPYC).", "starts for a second search with the learned potential PET-MAD and D3(BJ) (76 atoms): 156 s on 8 vCPUs (Intel Xeon).", "searches for saddles and their ends with a learned potential, and not DFT (76 atoms): 89 s on one shared H100.", "single points on a second search's paths with the learned potential PET-MAD and D3(BJ) (76 atoms): 79 s on 4 vCPUs (Intel Xeon).", "r²SCAN+rVV10 relaxation of a molecule in the DFT code, with the learned potential PET-MAD choosing the steps, 2 runs (2 to 4 atoms): 12 to 16 s each on 8 vCPUs (AMD EPYC).", "r²SCAN+rVV10 single point of a molecule in the DFT code, with a search for lower electronic states, 2 runs (2 to 4 atoms): 12 to 21 s each on 8 vCPUs (AMD EPYC).", "r²SCAN+rVV10 search for saddles and their ends in the DFT code, with the learned potential PET-MAD choosing the steps (76 atoms): 1,707 s on 16 vCPUs (Intel Xeon).", "search for the lowest product with the learned potential PET-MAD and D3(BJ) (76 atoms): 139 s on 16 vCPUs (AMD EPYC).", "first guesses at the step's saddles with the learned potential PET-MAD and D3(BJ) (76 atoms): 226 s on 16 vCPUs (AMD EPYC).", "relaxations with a learned potential, and not DFT (74 atoms): 8 s on one shared H100.", "checks of the proposed structures with the learned potential PET-MAD and D3(BJ) (76 atoms): 28 s on 8 vCPUs (AMD EPYC).", "rev-vdW-DF2 single point of a molecule in the DFT code, with a search for lower electronic states, 2 runs (2 to 4 atoms): 10 to 11 s each on 8 vCPUs (AMD EPYC).", "RPBE single point of a molecule in the DFT code, with a search for lower electronic states, 2 runs (2 to 4 atoms): 6 to 14 s each on 8 vCPUs (AMD EPYC, Intel Xeon).", "HSE06-D3(BJ) single point of a molecule in the DFT code, with a search for lower electronic states, 2 runs (2 to 4 atoms): 11 to 39 s each on 8 vCPUs (AMD EPYC, Intel Xeon).", "rev-vdW-DF2 single point, with a search for lower electronic states (72 atoms): 158 s on 16 vCPUs (AMD EPYC).", "RPBE single point, with a search for lower electronic states (72 atoms): 153 s on 16 vCPUs (Intel Xeon).", "HSE06-D3(BJ) single point, with a search for lower electronic states (72 atoms): 23 s on one H100.", "rev-vdW-DF2 single points on 6 structures in the DFT code, with a search for lower electronic states (76 atoms): 886 s on 16 vCPUs (AMD EPYC).", "RPBE single points on 6 structures in the DFT code, with a search for lower electronic states (76 atoms): 604 s on 16 vCPUs (AMD EPYC).", "HSE06-D3(BJ) single points on 6 structures in the DFT code, with a search for lower electronic states (76 atoms): 10,184 s on 16 vCPUs (Intel Xeon).", "r²SCAN+rVV10 force constants by finite differences in the DFT code, 7 runs (72 to 76 atoms): 475 to 1,688 s each on 16 vCPUs (AMD EPYC, Intel Xeon).", "r²SCAN+rVV10 force constants by finite differences in the DFT code, 2 runs (2 to 4 atoms): 40 to 43 s each on 8 vCPUs (AMD EPYC, Intel Xeon).", "single points of a molecule or a capped cluster in HSE06-D3(BJ), ωB97M-V, r²SCAN+rVV10, in a triple-zeta basis, in the DFT code, 9 runs (2 to 27 atoms): 5 to 121 s each on 8 vCPUs (AMD EPYC, Intel Xeon)."]}